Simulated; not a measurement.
{"formula": "ZnIn2Se2S2", "space_group": "C2", "property": "lattice thermal conductivity", "of": {"temperature_K": 300}, "method": {"name": "the phonons' Boltzmann equation with three-phonon, four-phonon and isotope scattering, and wave-like tunnelling between branches, on forces from r²SCAN+rVV10", "program": "The DFT code, phono3py 4.13 and FourPhonon 1.3, with our own scripts for the force constants", "known_error": "In our test of r²SCAN near 300 K on 44 crystals that are bonded in three dimensions, it lay typically 13% above single crystals' measured values and 50% above polycrystals', and one in ten was off by a factor of 2."}, "notes": ["Se and S are ordered here on sites with like surroundings, over which a real sample may mix them at random. The conductivity is the ordered model's. Scattering by disorder is left out, so the disordered alloy's may be several times lower, above all where it mixes unlike masses.", "The conductivity is a mean over directions, for the perfect lattice as it is at 0 K, whether or not that survives to this temperature.", "The force constants were fitted to the forces in 206 randomly displaced supercells, with Born charges found by perturbation theory with r²SCAN.", "The strongest bonds set the cubic forces' share, which says little of a loosely held atom.", "The carriers' medians are weighted by the heat that each mode carries, and that of the free path needn't be the product of the other two. These medians follow whichever modes still carry the heat, so more scattering can raise them.", "Branches are counted from the lowest at each wavevector.", "The phonons' mesh has 1,638 wavevectors, and a listed mode's share of the heat is that of all its equivalent wavevectors together. The modes nearest Γ also stand for the longer waves that the mesh misses, so their shares, and those of the lowest frequencies, depend on the mesh.", "Tunnelling between branches is in the conductivity, and is left out of the shares of the heat and of the medians.", "The grains' walls are taken to scatter every phonon. The values by axis within one grain include tunnelling.", "An element's sites are numbered in the order in which the structure lists them.", "Wavevectors q are in the reciprocal axes of the conventional cell.", "The remaining notes are on the crystal's structure and ground state.", "The gap in r²SCAN+rVV10 is typically 20 to 30% too narrow, by our tests."], "structure": {"cell": {"a": 7.849, "b": 11.291, "c": 5.585, "beta": 134.44}, "sites": [["Zn", "2a", 0, 0, 0], ["In", "2a", 0, 0.503, 0], ["In", "2b", 0, 0.7586, 0.5], ["Se", "4c", 0.2104, 0.1372, 0.477], ["S", "4c", 0.2469, 0.3772, 0.9741]], "relaxed_in": "r²SCAN+rVV10", "starting_structure": "a calculated one from the Open Quantum Materials Database"}, "values": {"conductivity_W_per_m_K": 6.1, "conductivity_by_axis_W_per_m_K": {"a": 6.3, "b": 6.1, "c": 5.8}, "principal_conductivities_W_per_m_K": [5.8, 6.1, 6.6], "isotopically_pure_conductivity_W_per_m_K": 6.2, "conductivity_in_100_nm_grains_W_per_m_K": 3.2, "conductivity_by_axis_within_one_100_nm_grain_W_per_m_K": {"a": 3.5, "b": 3.1, "c": 3.1}, "frequency_below_which_heat_is_carried_in_100_nm_grains_cm-1": {"50%": 43, "90%": 84}, "percent_of_heat_by_the_lowest_three_branches_in_100_nm_grains": 77, "lattice_thermal_diffusivity_mm2_per_s": 4.0, "isochoric_heat_capacity_MJ_per_m3_K": 1.53, "heat_carriers": {"median_free_path_nm": 94, "median_speed_km_per_s": 2.0, "median_lifetime_ps": 40, "percent_of_heat_capacity_that_carries_half_the_heat": 1.1}, "frequency_below_which_heat_is_carried_cm-1": {"50%": 35, "90%": 70}, "percent_of_heat_by_frequency_cm-1": {"0 to 10": 4, "10 to 20": 16, "20 to 30": 20, "30 to 40": 19, "40 to 50": 18, "50 to 60": 8, "60 to 70": 4, "70 to 80": 4, "80 to 90": 2, "over 90": 4}, "percent_of_heat_by_branch": {"1": 32, "2": 30, "3": 26, "4": 3, "5": 3, "6": 2, "7 to 21": 5}, "modes_that_carry_the_most_heat": [{"branch": 3, "at": "q = (0, 1/7, 0)", "equivalent_wavevectors": 2, "frequency_cm-1": 14, "speed_km_per_s": 3.3, "lifetime_ps": 240, "percent_of_heat": 1.8}, {"branch": 2, "at": "q = (1/9, 1/7, −1/13)", "equivalent_wavevectors": 4, "frequency_cm-1": 14, "speed_km_per_s": 2.9, "lifetime_ps": 140, "percent_of_heat": 1.5}, {"branch": 1, "at": "q = (1/9, 0, −1/13)", "equivalent_wavevectors": 2, "frequency_cm-1": 9, "speed_km_per_s": 2.3, "lifetime_ps": 340, "percent_of_heat": 1.5}, {"branch": 3, "at": "q = (0, 0, 1/13)", "equivalent_wavevectors": 2, "frequency_cm-1": 23, "speed_km_per_s": 3.4, "lifetime_ps": 120, "percent_of_heat": 1.5}, {"branch": 3, "at": "q = (1/9, 0, −1/13)", "equivalent_wavevectors": 2, "frequency_cm-1": 20, "speed_km_per_s": 4.0, "lifetime_ps": 110, "percent_of_heat": 1.4}, {"branch": 3, "at": "q = (1/9, 1/7, −1/13)", "equivalent_wavevectors": 4, "frequency_cm-1": 26, "speed_km_per_s": 4.1, "lifetime_ps": 58, "percent_of_heat": 1.3}, {"branch": 3, "at": "q = (1/9, 1/7, 0)", "equivalent_wavevectors": 4, "frequency_cm-1": 29, "speed_km_per_s": 3.6, "lifetime_ps": 62, "percent_of_heat": 1.2}, {"branch": 2, "at": "q = (1/9, 0, −1/13)", "equivalent_wavevectors": 2, "frequency_cm-1": 12, "speed_km_per_s": 2.4, "lifetime_ps": 240, "percent_of_heat": 1.1}], "heat_capacity_weighted_anharmonic_linewidth_percent_of_frequency": 1.3, "cubic_forces_at_classical_thermal_displacements_percent_of_harmonic": 20, "four_phonon_percent_of_heat_carrying_phonons_scattering": 9, "tunnelling_percent_of_conductivity": 1}, "ground_state": {"method": "r²SCAN+rVV10", "program": "dft", "energy_above_hull_meV_per_atom": 20, "magnetic_order": "none"}, "notes_on_the_results": {"notes": ["The direction of the lowest principal value lies 11° from c.", "The conductivity would be 10% higher without four-phonon scattering, and unchanged in the relaxation-time approximation.", "Our own correction for the longest sound waves, which phono3py's mesh samples poorly, gives 10% of the conductivity.", "By the fitted force constants, the lowest optical mode at Γ is 72 cm⁻¹, moving the atoms mostly along a, with 50% of its kinetic energy on In (32% on In1 and 18% on In2), 27% on Se and 15% on Zn; and the lowest mode of the waves that double the cell, at q = (0, 0, 1/2), is 34 cm⁻¹, with 52% of its kinetic energy on In (33% on In2 and 18% on In1) and 35% on Se. Under 40 cm⁻¹ the fit can be off by tens of cm⁻¹, and can hide a weak instability. A mode can be low because its atoms are heavy, so these shares needn't show which atom is held most loosely.", "A separate calculation of its harmonic spectrum, by frozen waves, found no imaginary mode at its own wavevectors."]}, "run_times": {"this_property": ["Drawing of randomly displaced supercells: 2 s on 4 vCPUs (AMD EPYC).", "r²SCAN+rVV10 single point, 158 runs: from 6 s (35 atoms, 6 k-points) to 19 s (35 atoms, 24 k-points) on 16 vCPUs, summing to 27 min.", "r²SCAN+rVV10 single point, 52 runs: from 13 s (21 atoms, 9 k-points) to 29 s (28 atoms, 9 k-points) on 4 vCPUs (AMD EPYC), summing to 16 min.", "r²SCAN DFPT permittivity and Born charges with their ground state (7 atoms, 90 k-points, 320-point k-mesh for the density and further k-points of its own for the field's response): 72 s on 16 vCPUs (AMD EPYC).", "phono3py and FourPhonon, phonon Boltzmann transport with three-phonon scattering and randomly sampled four-phonon processes, after a fit of force constants to given forces (7 atoms, 1,638 three-phonon q-points): 7.3 min on 16 vCPUs (AMD EPYC).", "Together these used 10 vCPU-hours."]}}